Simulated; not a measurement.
{"formula": "Hf2Zn3In3", "space_group": "Pmmm", "property": "orbital make-up of the electronic states", "method": {"name": "r²SCAN, with Löwdin's projections of the states", "program": "our DFT code", "known_error": "In our tests on 61 crystals, our DFT code and VASP agreed within 0.05 eV on a centre and 1 point on a share nine times in ten, but another choice of orbitals often changes a share by 10 to 60% of itself, and typically moves a centre by 0.1 eV, or by 0.3 for an early metal's d and 0.7 for a metal's p."}, "notes": ["Our DFT code projects the states on free atoms' orbitals, made orthogonal by Löwdin's method, and our own script averages over energy, so counts and shares are approximate.", "A shell's centre is the mean energy of the middle 80% of its filled states, over all its element's atoms, and its marks are the means around their 10% and 90% points. Its count includes its share of the bonds, so a formally empty shell has one too.", "In our tests against measurement (in arXiv:1505.05245 and arXiv:2007.11150), r²SCAN put the d states of Zn and Cd 1.6 to 3.2 eV too high.", "Energies are from the Fermi level, and states are counted down to −17 eV. A shell may have gaps between its marks, so its centre is a mean and needn't be a level. Weight in a distant band can pull a mark far out, and the centre too.", "Densities of states are of both spins, and are converged to about 5%, except beside narrow peaks and in dips. Those at the Fermi level are averaged over about 0.1 eV, so beside a steep edge they take in its tail.", "The rest of the states lies in shells that aren't named, such as most elements' outer s, or in no orbital, as between the atoms. Most metals' empty p shells aren't projected on, so their neighbours' counts and shares take in part of that weight.", "These states are calculated without spin–orbit coupling, which would split Hf 5d and In 5p."], "values": {"filled_shells": {"Hf 5d": {"electrons_per_atom": 3.7, "centre_eV": -2.15, "lower_mark_eV": -6.0, "upper_mark_eV": -0.5}, "Zn 3d": {"electrons_per_atom": 9.9, "centre_eV": -7.54, "lower_mark_eV": -7.8, "upper_mark_eV": -7.3}, "In 5s": {"electrons_per_atom": 1.1, "centre_eV": -6.43, "lower_mark_eV": -9.4, "upper_mark_eV": -2.9}, "In 5p": {"electrons_per_atom": 2.5, "centre_eV": -3.7, "lower_mark_eV": -7.9, "upper_mark_eV": -1.1}}, "states_at_the_fermi_level_per_eV_per_atom": 0.26, "mean_states_per_eV_per_atom_in_ranges_from_the_fermi_level": {"−1.5 to 0 eV": 0.43, "−0.3 to 0 eV": 0.28, "0 to 0.3 eV": 0.25, "0 to 1.5 eV": 0.33}, "shares_at_the_fermi_level_percent": {"Hf 5d": 62, "In 5p": 20, "In 5s": 2, "Zn 3d": 1, "the rest": 15}, "states_at_the_fermi_level_per_eV_per_atom_of_its_element": {"Hf 5d": 0.65, "Zn 3d": 0.009, "In 5s": 0.012, "In 5p": 0.14}}, "structure": {"cell": {"a": 4.188, "b": 4.231, "c": 8.447}, "sites": [["Hf", "2q", 0, 0, 0.2443], ["Zn", "1b", 0.5, 0, 0], ["Zn", "2t", 0.5, 0.5, 0.2363], ["In", "1d", 0.5, 0, 0.5], ["In", "1e", 0, 0.5, 0], ["In", "1g", 0, 0.5, 0.5]], "relaxed_in": "r²SCAN", "starting_structure": "a calculated one from the Alexandria database"}, "ground_state": {"method": "r²SCAN", "program": "our DFT code", "energy_above_hull_meV_per_atom": 11, "magnetic_order": "none"}, "notes_on_the_results": {"notes": ["Within 1.5 eV of the Fermi level the density of states, per eV and atom and averaged over about 0.1 eV, is highest (0.68) at −1.35 eV. It stays above half of that from −2.73 to −0.68 eV, which reaches beyond those 1.5 eV. Within 1.5 eV of the Fermi level it is lowest (0.23) at +0.65 eV."]}, "run_times": {"this_property": ["Our DFT code, r²SCAN single point with density of states (8 atoms, 405 k-points, 2,048-point k-mesh for the density of states): 27 s on 16 vCPUs (AMD EPYC)."]}}